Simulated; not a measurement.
{"formula": "SrIrCuGe2", "space_group": "I-4m2", "property": "relaxed structure and formation energy", "method": {"name": "r²SCAN", "program": "dft", "known_error": "On alloys and other crystals with few anions or none in our tests, it missed measured formation enthalpies by 0.05 eV per atom and volumes by 1.5% on average. Its competing phases and elements may have used any of our builds. Put on one zero, their energies agreed within 0.13 meV per atom in nine of ten, but about one magnetic run in fifty ended in another state."}, "notes": ["A learned potential took the relaxation's first steps, and DFT finished it. No distortion of lower symmetry was looked for, except any that an order of spins or orbitals brings, so the crystal may be unstable against one.", "The values with spin–orbit coupling rest on a further run, with no atom moved. All the others leave it out.", "The hull is built from a list of measured and predicted phases of these elements, in the same method. Most of those were relaxed by a learned potential and then loosely by DFT, which in a few left the potential's cell as it was.", "In our tests the cohesive energies of 22 transition metals missed by 0.4 eV per atom on average, and a compound carries its elements' errors in proportion.", "The states at the Fermi level are averaged over about 0.1 eV.", "The formation energy is relative to fcc Sr (ferromagnetic in r²SCAN, unlike the real metal; the moments lower that metal by about 8 meV per Sr atom), fcc Ir, fcc Cu and diamond Ge.", "Our list of phases has no other structure of this formula, so none was compared."], "structure": {"cell": {"a": 4.206, "c": 10.722}, "sites": [["Sr", "2a", 0, 0, 0], ["Ir", "2c", 0, 0.5, 0.25], ["Cu", "2d", 0, 0.5, 0.75], ["Ge", "4e", 0, 0, 0.3692]], "relaxed_in": "r²SCAN", "before_relaxation": {"source": "a calculated one from the Alexandria database", "space_group": "I-4m2", "cell": {"a": 4.251, "c": 10.738}, "sites": [["Sr", "2a", 0, 0, 0], ["Ir", "2c", 0, 0.5, 0.25], ["Cu", "2d", 0, 0.5, 0.75], ["Ge", "4e", 0, 0, 0.3704]]}}, "values": {"formation_energy_eV_per_atom": -0.476, "energy_above_hull_meV_per_atom": 86, "cohesive_energy_eV_per_atom": 4.59, "band_gap_eV": 0.0, "states_at_fermi_level_per_eV_per_atom": 0.46, "unenhanced_sommerfeld_coefficient_mJ_per_K2_per_mol_of_atoms": 1.08, "density_g_per_cm3": 8.56, "volume_Å3_per_atom": 18.97, "magnetic_order": "none", "formation_energy_with_spin_orbit_eV_per_atom": -0.47, "band_gap_with_spin_orbit_eV": 0.0, "states_at_fermi_level_with_spin_orbit_per_eV_per_atom": 0.44, "dimensions_of_bonding": 3, "is_polar": false, "nearest_neighbours_Å": {"Cu–Ge": 2.46, "Ir–Ge": 2.46, "Sr–Ge": 3.29}, "neighbours": {"Sr": "8 Ge at 3.29 Å, 4 Ir at 3.41 Å and 4 Cu at 3.41 Å", "Ir": "4 Ge at 2.46 Å, 4 Cu at 2.97 Å and 4 Sr at 3.41 Å", "Cu": "4 Ge at 2.46 Å, 4 Ir at 2.97 Å and 4 Sr at 3.41 Å", "Ge": "2 Ir at 2.46 Å, 2 Cu at 2.46 Å, 1 Ge at 2.80 Å and 4 Sr at 3.29 Å"}, "lowest_mixture_of_other_formulas": [{"formula": "SrCu2Ge2", "space_group": "I4/mmm", "share_of_atoms": 0.5, "formation_energy_eV_per_atom": -0.403, "structure_is_from": "the Materials Project"}, {"formula": "SrIr2Ge2", "space_group": "I4/mmm", "share_of_atoms": 0.5, "formation_energy_eV_per_atom": -0.721, "structure_is_from": "the Materials Project"}], "energy_above_that_mixture_meV_per_atom": 86}, "notes_on_the_results": {"notes": ["No lower state came from starting with parallel or opposed spins."]}, "run_times": {"relaxation_and_ground_state": ["The learned potential PET-MAD, first guess at the structure, which DFT may not use (5 atoms): 8 s on 4 vCPUs (AMD EPYC).", "r²SCAN single point, 10 runs: from 10 s (5 atoms, 576 k-points, light settings) to 53 s (10 atoms, 200 k-points, spin-polarised, light settings) on 4 vCPUs (Intel Xeon), summing to 3.5 min.", "r²SCAN single point (10 atoms, 288 k-points, spin-polarised, light settings): 27 s on 16 vCPUs (Intel Xeon).", "r²SCAN relaxation, 2 runs (5 atoms, 5 steps): 16 s (400 k-points) and 37 s (864 k-points) on 4 vCPUs (Intel Xeon).", "r²SCAN single point with band energies (5 atoms, 512 k-points, bands at 187 k-points): 23 s on 4 vCPUs (Intel Xeon).", "r²SCAN single point with density of states (5 atoms, 243 k-points, 1,944-point k-mesh for the density of states): 19 s on 4 vCPUs (Intel Xeon).", "r²SCAN+SOC single point with density of states (5 atoms, 243 k-points, 1,944-point k-mesh for the density of states): 23 s on 16 vCPUs (Intel Xeon).", "Together these used 34 vCPU-minutes."]}}